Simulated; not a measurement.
{"formula": "AgVO2(SeO3)", "space_group": "Pbcm", "property": "electric field gradients and quadrupole couplings", "method": {"name": "r²SCAN", "program": "dft", "known_error": "In our tests on 74 crystals, 83 quadrupole couplings of various elements lay typically 10% from the measured ones, and within 25% four times in five, though small ones can be far off."}, "notes": ["The gradients are for atoms at rest. Vzz is the tensor's principal value of largest size. A coupling is the size of eQVzz/h, for the isotope's tabulated quadrupole moment Q (Stone, IAEA, INDC(NDS)-0833, 2021). A site's number counts its element's sites in the structure's order.", "The remaining notes are on the crystal's structure and ground state.", "r²SCAN puts Cu's and Ag's filled d levels too high, so such a compound's gap is typically 0.8 to 1.5 eV too narrow, and can close."], "caution": "Some of these results are doubtful; see the notes after them.", "values": {"sites": {"Ag": {"Vzz_1e21_V_per_m2": -5.43, "asymmetry": 0.97}, "V": {"Vzz_1e21_V_per_m2": 2.82, "asymmetry": 0.12, "Vzz_axis": "at 36° to its shortest bond (to O)", "isotope": "51V", "quadrupole_coupling_size_MHz": 3.54, "highest_NQR_line_MHz": 0.758}, "Se": {"Vzz_1e21_V_per_m2": -33.8, "asymmetry": 0.17}, "O1": {"Vzz_1e21_V_per_m2": -5.17, "asymmetry": 0.73, "isotope": "17O", "quadrupole_coupling_size_MHz": 3.2, "highest_NQR_line_MHz": 0.885}, "O2": {"Vzz_1e21_V_per_m2": 14.1, "asymmetry": 0.29, "isotope": "17O", "quadrupole_coupling_size_MHz": 8.76, "highest_NQR_line_MHz": 2.58}, "O3": {"Vzz_1e21_V_per_m2": 0.78, "asymmetry": 0.04, "isotope": "17O", "quadrupole_coupling_size_MHz": 0.48, "highest_NQR_line_MHz": 0.144}, "O4": {"Vzz_1e21_V_per_m2": 12.9, "asymmetry": 0.4, "isotope": "17O", "quadrupole_coupling_size_MHz": 8.0, "highest_NQR_line_MHz": 2.33}}}, "structure": {"cell": {"a": 4.145, "b": 20.187, "c": 5.22}, "sites": [["Ag", "4d", 0.1274, 0.0171, 0.25], ["V", "4d", 0.0517, 0.6927, 0.25], ["Se", "4d", 0.3077, 0.3791, 0.25], ["O", "4c", 0.0403, 0.25, 0], ["O", "4d", 0.3882, 0.4607, 0.25], ["O", "4d", 0.4358, 0.6876, 0.25], ["O", "8e", 0.0384, 0.1196, 0.0046]], "relaxed_in": "r²SCAN", "starting_structure": "a calculated one from the Materials Project"}, "ground_state": {"method": "r²SCAN", "program": "dft", "energy_above_hull_meV_per_atom": 0, "magnetic_order": "none"}, "notes_on_the_results": {"notes": ["Among the atoms of V, Vzz lies along 2 different directions.", "By Löwdin's projections, V's d orbitals hold 3.20 electrons, and dxy + dx²−y² − (dxz + dyz)/2 − dz² is −0.09, with z along the axis of Vzz. These counts move charge from anions to cations, so they compare only between sites with like neighbours, and to about 0.03 electron. A positive imbalance makes Vzz more positive, but uneven p orbitals, which aren't counted, often outweigh it.", "Where the asymmetry is near 1, Vzz's sign and axis say little."]}, "run_times": {"this_property": ["r²SCAN single point with electric field gradients (32 atoms, 96 k-points): 17 s on 16 vCPUs (AMD EPYC).", "r²SCAN single point (32 atoms, 96 k-points): 23 s on 16 vCPUs (AMD EPYC).", "Together these used 11 vCPU-minutes."]}}